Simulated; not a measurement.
{"formula": "NbCo4Au", "space_group": "F-43m", "property": "electric field gradients and quadrupole couplings", "method": {"name": "r²SCAN", "program": "dft", "known_error": "In our tests on 74 crystals, none a known magnet or with a U, 83 quadrupole couplings lay typically 10% from the measured ones, but small ones can be far off, and in four salts with nearly degenerate d orbitals Fe's Mössbauer splittings were mostly 1.6 to 3 times too large."}, "notes": ["The gradients are for atoms at rest. Vzz is the tensor's principal value of largest size. A coupling is the size of eQVzz/h, for the isotope's tabulated quadrupole moment Q (Stone, IAEA, INDC(NDS)-0833, 2021).", "Spin–orbit coupling is left out, which can move the gradients at and beside Au. In our tests it moved some heavy elements' by next to nothing, and Bi's in Bi₂Se₃ by over half.", "The gradients are those of the magnetic state, whose order, uneven filling of the orbitals or slight distortion can give a site a gradient or an asymmetry that the structure's symmetry forbids. Where it makes a site's atoms differ, the largest is given. An NQR line leaves out the hyperfine field of that order, which would split it.", "The remaining notes are on the crystal's structure and ground state.", "r²SCAN puts the magnetic metals Cr, Fe and Co too low in energy beside many of their compounds, so one that has been made can seem unstable, most of all where that element is among its competing phases.", "r²SCAN can give a metal moments that are too large, or that the real one lacks, and can choose the wrong order."], "values": {"sites": {"Nb": {"Vzz_1e21_V_per_m2": 0.0}, "Co": {"Vzz_1e21_V_per_m2": -4.3, "asymmetry": 0.0, "Vzz_axis": "along ⟨111⟩", "isotope": "59Co", "quadrupole_coupling_size_MHz": 43.7, "highest_NQR_line_MHz": 9.37}, "Au": {"Vzz_1e21_V_per_m2": 0.0}}}, "structure": {"cell": {"a": 6.759}, "sites": [["Nb", "4a", 0, 0, 0], ["Co", "16e", 0.6257, 0.6257, 0.6257], ["Au", "4c", 0.25, 0.25, 0.25]], "relaxed_in": "r²SCAN", "starting_structure": "a calculated one from the Alexandria database"}, "ground_state": {"method": "r²SCAN", "program": "dft", "energy_above_hull_meV_per_atom": 22, "magnetic_order": "ferrimagnetic"}, "notes_on_the_results": {"notes": ["Among the atoms of Co, Vzz lies along 4 different directions.", "By Löwdin's projections, Co's d orbitals hold 7.76 electrons, and dxy + dx²−y² − (dxz + dyz)/2 − dz² is +0.02, with z along the axis of Vzz. These counts move charge from anions to cations, so they compare only between sites with like neighbours, and to about 0.03 electron. A positive imbalance makes Vzz more positive, but uneven p orbitals, which aren't counted, often outweigh it."]}, "run_times": {"this_property": ["r²SCAN single point with electric field gradients, 2 runs (6 atoms, spin-polarised): 55 s (13×13×13 k-mesh) and 1.9 min (17×17×17 k-mesh) on 4 vCPUs (AMD EPYC).", "r²SCAN single point (6 atoms, 11×11×11 k-mesh, spin-polarised): 45 s on 4 vCPUs (AMD EPYC).", "Together these used 14 vCPU-minutes."]}}